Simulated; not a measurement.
{"formula": "Y(SeO3)F", "space_group": "P2_1/c", "property": "band gap", "method": {"name": "HSE06, without phonons or spin–orbit coupling, but for the values that name the coupling", "program": "dft"}, "notes": ["HSE06's band edges were sought on its k-mesh, at points where the ground state's bands lie at or near their edges, and where its own levels pointed to a narrower gap. So a place that symmetry doesn't fix is usually taken from those bands, and is only rough.", "Coordinates of k are in the reciprocal axes of the conventional cell."], "values": {"band_gap_eV": 5.84, "gap_type": "indirect", "valence_top_at": "near k = (0.22, 0, −0.16)", "conduction_bottom_at": "zone-boundary point k = (0, 0.5, 0.5)", "least_direct_gap_eV": 6.01, "least_direct_gap_at": "near k = (0.06, 0.38, 0.25)", "band_gap_with_spin_orbit_eV": 5.81}, "structure": {"cell": {"a": 6.589, "b": 6.911, "c": 7.193, "beta": 98.97}, "sites": [["Y", "4e", 0.1407, 0.1399, 0.324], ["Se", "4e", 0.3522, 0.6181, 0.2893], ["O", "4e", 0.1761, 0.032, 0.6495], ["O", "4e", 0.1781, 0.6957, 0.7804], ["O", "4e", 0.488, 0.1848, 0.3602], ["F", "4e", 0.166, 0.1167, 0.0241]], "relaxed_in": "r²SCAN", "starting_structure": "a calculated one from the Materials Project"}, "ground_state": {"method": "r²SCAN", "program": "dft", "energy_above_hull_meV_per_atom": 3, "band_gap_eV": 4.84, "magnetic_order": "none"}, "notes_on_the_results": {"notes": ["The gap with spin–orbit coupling is HSE06's, less the 0.03 eV that the coupling takes from the gap in r²SCAN on this structure."], "on_the_method": {"known_error": "In our tests on crystals other than halides to which it gave 4 to 6 eV, HSE06 missed 14 measured band gaps by 0.4 eV on average, nearly always too narrow, and 28 edges of absorption by as much, either way."}}, "run_times": {"this_property": ["HSE06 single point with band energies (24 atoms, 3×3×3 k-mesh, bands at 10 k-points): 40 s on 16 vCPUs (AMD EPYC).", "r²SCAN+SOC single point with band energies (24 atoms, 36 k-points, with a search for the band edges over many further k-points): 25 s on 16 vCPUs (AMD EPYC).", "Together these used 17 vCPU-minutes.", "Of these, the runs added for a study of the band edges with spin–orbit coupling (methods run: r²SCAN+SOC) used 6.7 vCPU-minutes.", "A calculation may also rest on runs that weren't added for it."]}}